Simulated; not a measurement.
{"formula": "AgCu3Mn4O12", "space_group": "Im-3", "property": "a calculation that gave no result", "of": {"calculation": "magnetocrystalline anisotropy", "settings": {"functional": "r2SCAN", "self-consistent": false}}, "method": {"name": "magnetocrystalline anisotropy, for the crystal as relaxed in r²SCAN+U (U = 3 eV on Cu and 1.7 eV on Mn)", "program": "dft"}, "notes": ["The remaining notes are on the crystal's structure and ground state.", "r²SCAN+U can choose the wrong magnetic order, or give one to a crystal that really has none."], "caution": "The crystal's structure or ground state is in some doubt; see the notes after the results.", "structure": {"cell": {"a": 7.208}, "sites": [["Ag", "2a", 0, 0, 0], ["Cu", "6b", 0, 0.5, 0.5], ["Mn", "8c", 0.25, 0.25, 0.25], ["O", "24g", 0, 0.186, 0.3059]], "relaxed_in": "r²SCAN+U (U = 3 eV on Cu and 1.7 eV on Mn)", "starting_structure": "a calculated one from the Alexandria database"}, "ground_state": {"method": "r²SCAN+U", "program": "dft", "energy_above_hull_meV_per_atom": 62, "magnetic_order": "ferrimagnetic"}, "notes_on_the_results": {"notes": ["The anisotropy is not settled, since the spins' response to spin–orbit coupling comes out unstable. An unstable response may be the method's fault, or the calculated collinear order may be no minimum.", "The remaining notes are on the crystal's structure and ground state.", "The ground state's Fermi level lies about 0.2 eV below a gap of about 0.3 eV, with 1 hole between them for every 20 atoms.", "The crystal comes out as a metal with its U, which suits insulators: a U favours moments, and an order of charges or orbitals that would open a gap can be missed."]}, "run_times": {"this_calculation": ["r²SCAN single point with force-theorem magnetic anisotropy, stopped by an error, 3 runs (20 atoms, 6×6×6 k-mesh, spin-polarised): 44 to 72 s each on 16 vCPUs (AMD EPYC), summing to 2.7 min."]}}